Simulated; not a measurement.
{"material": "amorphous Si oxynitride with 40% N", "nominal_atomic_percent": {"N": 25.0, "O": 37.5, "Si": 37.5}, "how_its_cells_were_made": "The learned potential PET-MAD-S 1.6 cooled 6 melts of about 96 atoms (starting temperature 3600 to 4100 K) at 78 to 90 K/ps, with its pressure corrected to DFT's, to 45% of their starting temperature, and then to 300 K in a few ps. VASP, in r²SCAN+rVV10 without spin, then relaxed each glass's atoms and volume at 0 K. Springs kept the hot anions from pairing. So fast a quench leaves more disorder than a real glass has, and the composition may really crystallise or unmix.", "cell": "Number 5 of 6. One cell's values scatter about the glass's.", "atoms_in_the_cell": {"N": 24, "O": 36, "Si": 36}, "structure": {"method": "A learned potential's quench, last relaxed in r²SCAN+rVV10 by our DFT code.", "cubic_cell_side_angstrom": 10.322, "positions_angstrom": {"N": [[8.11, 7.67, 4.01], [8.12, 8.44, 6.55], [0.98, 7.23, 0.08], [7.92, 5.44, 2.46], [2.07, 2.66, 9.49], [10.05, 3.02, 0.59], [5.56, 9.02, 4.72], [8.19, 2.97, 7.06], [3.66, 3.13, 7.31], [6.45, 7.13, 8.6], [4.14, 10.2, 2.54], [1.33, 6.55, 7.62], [4.84, 3.39, 9.87], [9.25, 0.5, 1.3], [7.64, 2.03, 9.74], [8.79, 8.19, 1.37], [10.27, 9.44, 6.03], [6.03, 5.83, 0.6], [8.5, 5.79, 7.14], [3.21, 5.25, 9.5], [1.47, 1.55, 2.05], [10.28, 3.98, 3.27], [4.3, 4.94, 1.95], [0.17, 4.33, 5.97]], "O": [[6.14, 3.8, 2.9], [1.83, 4.37, 1.47], [4.85, 3.69, 5.03], [3.12, 8.24, 5.95], [3.45, 7.71, 9.0], [4.23, 0.53, 5.98], [2.75, 0.62, 7.94], [2.39, 4.66, 3.95], [1.21, 6.48, 5.05], [6.91, 9.82, 2.58], [3.65, 2.34, 3.29], [5.69, 1.1, 0.73], [3.57, 5.69, 6.3], [1.85, 0.41, 4.32], [8.13, 3.66, 4.65], [8.13, 2.64, 2.23], [3.33, 0.39, 0.1], [9.38, 9.86, 3.82], [5.36, 1.33, 8.34], [9.99, 1.74, 5.27], [5.24, 8.95, 0.01], [7.36, 4.51, 9.12], [5.71, 6.66, 3.29], [5.92, 4.61, 7.1], [2.55, 6.86, 2.33], [6.26, 6.77, 5.86], [1.14, 9.19, 1.95], [0.93, 0.19, 9.96], [8.36, 0.36, 7.71], [5.94, 1.42, 4.01], [5.1, 9.0, 7.52], [9.56, 8.66, 8.87], [10.1, 2.0, 8.48], [8.72, 6.39, 9.96], [0.06, 6.78, 2.7], [0.16, 4.58, 8.71]], "Si": [[10.27, 5.43, 7.33], [7.31, 7.06, 7.08], [2.8, 5.23, 2.47], [1.21, 7.54, 1.77], [4.45, 9.21, 6.05], [0.33, 0.33, 4.89], [4.63, 10.21, 0.86], [4.05, 1.43, 7.33], [9.62, 7.7, 10.17], [6.03, 5.37, 2.3], [9.25, 3.13, 5.7], [3.37, 3.61, 8.97], [8.66, 2.06, 0.83], [2.8, 0.99, 3.04], [9.21, 9.36, 7.46], [4.58, 4.93, 0.3], [2.23, 0.96, 9.42], [8.51, 1.84, 8.28], [0.87, 4.9, 4.5], [5.15, 2.82, 3.73], [0.63, 0.27, 1.24], [8.48, 9.65, 2.22], [2.19, 6.65, 9.18], [4.48, 4.35, 6.41], [0.45, 3.16, 9.39], [5.04, 8.14, 8.91], [8.75, 6.9, 2.58], [8.97, 8.68, 5.09], [7.47, 4.42, 7.52], [0.8, 3.22, 1.93], [7.17, 6.01, 9.72], [6.39, 7.52, 4.44], [2.35, 6.8, 6.21], [8.51, 3.97, 3.09], [5.89, 2.05, 9.74], [5.61, 10.23, 3.51]]}}, "density": {"method": "The volume that VASP's r²SCAN+rVV10 gave after the learned potential's quench.", "known_error": "It was 4% from the measured density (root mean square) in 45 oxide glasses and dense films.", "g_per_cm3": 2.9}, "thermal_conductivity": {"method": "Calculated by the harmonic theory of Allen and Feldman, in r²SCAN+rVV10 without spin, by our plane-wave PAW DFT code. That relaxed the cell's atoms again at its volume, to 0.003 eV/Å, and found its force constants by perturbation theory, at 500 eV and Γ. They were interpolated to 4×4×4 wavevectors, with the long-ranged forces of the Born charges. A mode's diffusivity sums its couplings to the others by the heat flux, and we gave that sum's delta function a Gaussian's standard deviation of 1.8 meV, which is four spacings of the lower half of the modes. The modes have Bose–Einstein statistics, and the structure is frozen at every temperature. Anharmonicity, the long free paths of sound waves, any electrons' heat and a film's interfaces are left out.", "known_error": "It usually reads low, and it failed its check on films. For about 55 bulk oxide glasses at room temperature, it gave a median 0.8 of the measured value, and 0.65 to 1.1 for eight in ten. About a quarter of those were measured as diffusivities, which we multiplied by our own heat capacities. For 19 oxide and nitride films the median was 0.8 too, but that range was 0.5 to 1.6, and it predicted the changes between one laboratory's films no better than assuming none. In–Zn and In–Ga–Zn oxides read 0.45 to 0.75, and no oxide of Hf or Zr could be checked. Other temperatures are nearly unchecked, and the cold values can be much lower still, as Si₃N₄'s was at 100 K.", "cautions": ["Some of these results are doubtful; see the notes after them."], "at_300_k_w_per_m_k": 1.24, "along_x_y_and_z_at_300_k_w_per_m_k": [1.25, 1.26, 1.22], "by_temperature_w_per_m_k": {"100 K": 0.483, "150 K": 0.76, "200 K": 0.968, "250 K": 1.12, "300 K": 1.24, "400 K": 1.41, "500 K": 1.51, "600 K": 1.57}, "notes_on_the_results": {"cautions": ["In this cell, halving or doubling the Gaussian changes the value at 100 K by 12%."]}}, "dielectric_response": {"method": "Perturbation theory in r²SCAN+rVV10 by our DFT code, on a shifted 2×2×2 mesh, with the ions' part from the harmonic modes at Γ. One soft mode can dominate that part in a cell.", "known_error": "These weren't themselves checked against measurements. In 356 oxide cells both constants were a median 2% above those of a method in VASP, whose static constant erred by about 25% against measured oxides. That one was 1.6 to 1.8 times too high for five of nine films with much La or Zr, and only 0.4 to 0.6 of the four highest measured constants, those of Nb₂O₅, SrTa₂O₆, LaLuO₃ and a bismuth borate.", "electronic_dielectric_constant": 3.1, "static_dielectric_constant": 6.31, "mean_born_charges_e": {"N": -2.19, "O": -1.86, "Si": 3.32}}, "run_times": ["r²SCAN+rVV10 relaxation, perturbation theory with a field and Allen–Feldman sums in our DFT code (96 atoms): 327 s on 16 vCPUs (AMD EPYC)."]}